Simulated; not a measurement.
{"material": "amorphous SiO₂/largely crystalline HfO₂ with an oxide layer of 75% Mo and 25% La", "family": "dipole layers between amorphous silica and largely crystalline hafnia", "design": {"dopant": "Mo", "codopant": "La", "share": 25}, "added_cations_1e14_per_cm2": {"La": 1.81, "Mo": 5.44}, "method": "Learned potentials made this structure. NEP89 quenched the two films, and PET-MAD relaxed them, and then, with every mass set to 25 u, melted the middle of the stack at 5000 K, held it at 3200 K for 4.5 ps, cooled it to 1400 K in 9 ps and then to 100 K, and relaxed it. r²SCAN at 500 eV (PAW, Γ point, dipole correction) then relaxed it for up to 12 steps, towards 0.12 eV/Å. Atoms tagged 0 stayed where the potentials put them, and those tagged 2 moved as one body. The undoped stacks' and crystalline oxides' values were calculated beforehand in the DFT code, with the same PAW files. A threshold shift is the vacuum step of a blank, which is the same stack with a layer of HfO₂, less this stack's.", "check_against_measurements": "This method missed its check: for six elements, differences between mean shifts were 0.32 V off, where 0.25 was allowed and predicting no change gives 0.44. That supports a large change's direction, and not its size. The other quantities are unchecked. No measured shift was compared for Mo.", "limits": "There is no silicon channel, gate metal or fixed charge, and the layer was put at the interface by hand. The potentials have no explicit long-range electrostatics. PET-MAD's energies favour large dipoles more than r²SCAN's do, so it probably exaggerates differences between layers. The slab's free faces can set its gap. The melt's height is fixed by an assumed volume for each oxide, which the added thickness mostly repeats.", "note": "This is one small glass. Its step scatters from glass to glass by 0.6 to 1.2 V, depending on the layer, so only the mean of many is a prediction. A state's shares are as the DFT code divides it among the atoms, and another division would give other shares.", "zero_of_the_shifts": "The blank only adds HfO₂ to HfO₂, which should shift nothing, yet its vacuum step lies 0.26 ± 0.05 V from that of the stack with no layer, for an unknown cause. So the zero of these shifts is unsure by about that much, and those from the blank were mostly more negative than the measured ones.", "threshold_shift_of_all_cells_V": {"mean": -0.326, "standard_error": 0.084, "cells": 125, "mean_from_the_stack_with_no_layer": -0.053}, "r2SCAN": {"vacuum_step_hafnia_less_silica_eV": 0.531, "slab_gap_eV": 2.948, "highest_filled_state_shares": {"Si": 0.0, "O": 0.94, "Hf": 0.05, "Mo": 0.0, "La": 0.0}, "lowest_empty_state_shares": {"Si": 0.0, "O": 0.38, "Hf": 0.05, "Mo": 0.56, "La": 0.01}, "threshold_shift_V": -0.928, "largest_force_left_eV_per_angstrom": 0.117, "dopants": {"La": {"effective_coordination_number": 6.34, "oxygen_bond_angstrom": 2.462, "share_of_its_oxygens_on_Si": 0.08, "share_of_its_oxygens_on_Hf": 0.42}, "Mo": {"effective_coordination_number": 3.89, "oxygen_bond_angstrom": 1.788, "share_of_its_oxygens_on_Si": 0.08, "share_of_its_oxygens_on_Hf": 0.5}}, "Si_O_Si_bridges": 46, "oxygens_on_one_Si": 4, "O_O_bonds": 0}, "structure_from_the_learned_potentials": {"cell_angstrom": [10.5, 10.5, 31.0], "elements": "Si O O Si Si Si Si O O Si Si O Si O O O O O O Si O O Si O O O O Si O Si O Si O O O O O O Si O O O Si O Si O Si Si O Si O Si Si O O Si O O O O O O O Si O Si O O O O O O O O O O Hf O O O O O O Hf Hf O Hf Hf Hf Hf O Hf O O Hf Hf Hf O O O O O O Hf Hf O O O O O O O Hf O O Hf O O O O O Hf O Hf O O O O O O O Hf O Hf O Hf Hf O O O Hf O Hf Hf O O O Mo O O O O O O La La O Mo O O O Mo O O O O O O O O Mo Mo Mo", "tags": "11100111110010101000110110011010100010101011100001110010100110110111010111121121121111111211121121112122112111212211122121112212122112112111221111111111111111111111111111111", "positions_angstrom": [[1.697, 2.016, 14.255], [4.474, 4.497, 10.52], [10.012, 9.736, 15.004], [3.596, 3.694, 6.452], [5.059, 10.08, 8.272], [7.614, 4.784, 11.924], [1.987, 5.655, 12.549], [4.539, 0.206, 11.977], [7.343, 10.201, 14.243], [2.104, 8.537, 12.298], [6.963, 6.134, 8.039], [6.933, 4.547, 8.33], [9.954, 9.538, 10.837], [4.485, 0.013, 5.061], [3.551, 8.308, 11.604], [4.47, 0.942, 7.575], [2.433, 1.621, 12.831], [0.477, 1.61, 7.719], [4.698, 9.013, 7.124], [1.615, 8.083, 6.91], [4.718, 2.775, 12.506], [10.218, 5.73, 9.214], [4.222, 6.594, 6.404], [10.462, 3.692, 11.156], [7.725, 3.738, 10.681], [10.227, 4.294, 7.061], [6.672, 10.283, 8.438], [4.778, 9.288, 11.193], [3.473, 5.127, 12.866], [5.058, 1.201, 6.058], [8.754, 4.297, 13.029], [3.952, 9.093, 5.66], [10.09, 0.023, 9.576], [4.401, 7.62, 5.124], [2.312, 8.982, 5.701], [0.42, 6.954, 6.838], [5.866, 8.083, 17.43], [8.428, 6.353, 7.336], [4.315, 3.213, 9.505], [5.656, 6.439, 7.147], [0.927, 8.95, 11.261], [4.059, 3.789, 7.999], [3.751, 1.638, 11.89], [3.399, 2.111, 10.343], [7.168, 3.236, 9.233], [4.502, 2.638, 5.608], [7.608, 0.792, 7.539], [0.862, 3.185, 7.536], [8.03, 2.126, 8.411], [7.435, 7.641, 10.688], [2.28, 9.576, 13.532], [0.664, 4.703, 10.066], [9.959, 5.845, 7.577], [2.048, 3.235, 6.436], [8.826, 8.434, 10.468], [10.395, 0.1, 7.972], [6.823, 7.129, 9.293], [1.39, 3.783, 8.962], [3.802, 5.15, 5.803], [4.444, 9.638, 9.655], [8.667, 7.708, 13.716], [8.996, 0.065, 7.11], [0.764, 4.898, 13.347], [4.694, 4.345, 12.138], [0.916, 9.347, 7.711], [10.275, 3.711, 12.773], [5.765, 2.485, 9.488], [6.25, 8.584, 11.358], [6.688, 1.162, 6.223], [1.71, 5.56, 10.952], [2.917, 7.122, 7.319], [7.896, 6.307, 11.49], [9.659, 3.808, 15.929], [10.452, 6.569, 18.67], [9.414, 2.27, 21.078], [6.727, 0.38, 25.939], [7.866, 3.402, 20.149], [7.382, 2.426, 16.617], [8.657, 6.157, 24.299], [4.877, 8.804, 14.225], [3.954, 0.757, 21.942], [9.921, 4.116, 23.557], [9.224, 4.971, 20.713], [6.427, 1.162, 17.978], [4.356, 4.235, 19.639], [6.332, 4.786, 20.544], [2.778, 1.224, 20.199], [5.953, 6.711, 21.016], [0.159, 2.538, 22.598], [5.255, 5.957, 24.808], [9.094, 7.572, 22.129], [5.464, 2.373, 22.878], [9.401, 9.333, 18.783], [3.568, 9.548, 24.767], [6.762, 10.4, 21.204], [10.329, 6.034, 22.912], [7.594, 7.735, 23.592], [2.588, 5.524, 19.23], [1.324, 3.857, 21.307], [4.993, 3.306, 16.344], [6.64, 4.958, 25.782], [8.661, 10.197, 21.411], [0.36, 7.658, 24.062], [5.487, 9.999, 24.748], [4.239, 9.116, 18.347], [6.491, 8.513, 21.956], [7.401, 2.823, 23.849], [6.198, 6.243, 23.007], [2.369, 7.974, 18.476], [3.175, 8.05, 22.289], [1.979, 2.62, 23.683], [1.177, 0.689, 18.91], [2.732, 0.692, 23.511], [6.053, 8.027, 24.919], [1.277, 1.053, 21.562], [9.677, 7.714, 20.108], [6.655, 2.009, 21.233], [6.373, 0.412, 23.131], [4.613, 4.244, 23.785], [0.348, 9.199, 20.94], [3.501, 6.688, 25.31], [2.9, 4.274, 22.672], [5.885, 2.908, 18.862], [10.006, 0.533, 20.029], [8.536, 9.414, 24.21], [9.88, 0.948, 23.654], [8.495, 7.566, 16.803], [8.892, 2.544, 25.888], [7.538, 10.12, 17.064], [1.828, 5.783, 23.276], [4.448, 1.434, 24.335], [0.49, 4.846, 19.633], [0.194, 2.413, 13.646], [8.169, 1.072, 24.769], [3.962, 5.687, 21.268], [10.183, 9.432, 22.956], [8.294, 4.199, 24.984], [3.157, 2.75, 18.664], [4.021, 3.076, 21.293], [6.151, 10.02, 19.284], [2.451, 7.815, 24.066], [1.446, 9.747, 23.815], [3.394, 2.195, 16.601], [2.75, 7.313, 20.519], [0.807, 6.584, 21.044], [0.897, 7.311, 16.152], [1.208, 4.776, 17.3], [9.21, 2.725, 17.22], [1.727, 7.157, 13.042], [8.232, 1.509, 19.007], [7.593, 7.547, 19.589], [9.368, 10.282, 12.163], [2.454, 3.177, 15.088], [5.378, 5.335, 18.08], [9.549, 6.094, 15.266], [0.732, 9.645, 17.026], [4.403, 0.918, 15.043], [6.395, 4.298, 17.07], [6.149, 4.856, 12.602], [9.92, 1.218, 16.807], [7.118, 5.238, 15.808], [8.796, 9.485, 13.781], [10.197, 3.185, 18.709], [7.96, 4.253, 18.188], [1.845, 0.864, 15.458], [3.301, 9.878, 19.882], [4.674, 7.623, 19.77], [3.433, 6.153, 16.452], [3.235, 9.185, 16.415], [4.466, 0.626, 17.643], [1.994, 6.346, 17.309], [3.67, 9.834, 14.782], [7.518, 8.526, 17.869]]}, "structure_after_r2SCAN": {"cell_angstrom": [10.5, 10.5, 31.0], "elements": "Si O O Si Si Si Si O O Si Si O Si O O O O O O Si O O Si O O O O Si O Si O Si O O O O O O Si O O O Si O Si O Si Si O Si O Si Si O O Si O O O O O O O Si O Si O O O O O O O O O O Hf O O O O O O Hf Hf O Hf Hf Hf Hf O Hf O O Hf Hf Hf O O O O O O Hf Hf O O O O O O O Hf O O Hf O O O O O Hf O Hf O O O O O O O Hf O Hf O Hf Hf O O O Hf O Hf Hf O O O Mo O O O O O O La La O Mo O O O Mo O O O O O O O O Mo Mo Mo", "tags": "11100111110010101000110110011010100010101011100001110010100110110111010111121121121111111211121121112122112111212211122121112212122112112111221111111111111111111111111111111", "positions_angstrom": [[1.556, 2.121, 14.145], [4.421, 4.52, 10.497], [9.742, 10.056, 14.952], [3.596, 3.694, 6.452], [5.059, 10.08, 8.272], [7.527, 4.829, 11.899], [1.92, 5.697, 12.541], [4.422, 0.242, 11.95], [7.138, 10.602, 13.992], [2.018, 8.579, 12.276], [6.963, 6.134, 8.039], [6.933, 4.547, 8.33], [9.887, 9.592, 10.83], [4.485, 0.013, 5.061], [3.457, 8.34, 11.566], [4.47, 0.942, 7.575], [2.295, 1.718, 12.719], [0.477, 1.61, 7.719], [4.698, 9.013, 7.124], [1.615, 8.083, 6.91], [4.624, 2.808, 12.468], [10.214, 5.746, 9.202], [4.222, 6.594, 6.404], [10.392, 3.747, 11.129], [7.673, 3.767, 10.675], [10.227, 4.294, 7.061], [6.672, 10.283, 8.438], [4.691, 9.316, 11.187], [3.407, 5.173, 12.856], [5.058, 1.201, 6.058], [8.655, 4.37, 12.998], [3.952, 9.093, 5.66], [10.071, 0.041, 9.554], [4.401, 7.62, 5.124], [2.312, 8.982, 5.701], [0.42, 6.954, 6.838], [5.7, 8.427, 17.273], [8.428, 6.353, 7.336], [4.298, 3.225, 9.502], [5.656, 6.439, 7.147], [0.824, 8.943, 11.24], [4.059, 3.789, 7.999], [3.653, 1.682, 11.846], [3.353, 2.126, 10.284], [7.151, 3.234, 9.232], [4.502, 2.638, 5.608], [7.608, 0.792, 7.539], [0.862, 3.185, 7.536], [8.03, 2.126, 8.411], [7.366, 7.686, 10.691], [2.16, 9.668, 13.454], [0.651, 4.716, 10.056], [9.959, 5.845, 7.577], [2.048, 3.235, 6.436], [8.737, 8.508, 10.481], [10.395, 0.1, 7.972], [6.807, 7.145, 9.28], [1.39, 3.783, 8.962], [3.802, 5.15, 5.803], [4.407, 9.66, 9.638], [8.411, 8.026, 13.618], [8.996, 0.065, 7.11], [0.667, 4.97, 13.298], [4.611, 4.381, 12.121], [0.916, 9.347, 7.711], [10.165, 3.799, 12.745], [5.747, 2.49, 9.488], [6.161, 8.61, 11.342], [6.688, 1.162, 6.223], [1.691, 5.58, 10.935], [2.917, 7.122, 7.319], [7.828, 6.354, 11.487], [9.507, 4.157, 15.759], [10.282, 6.952, 18.498], [9.234, 2.676, 20.892], [6.532, 0.79, 25.764], [7.673, 3.791, 19.96], [7.23, 2.793, 16.431], [8.462, 6.567, 24.124], [4.807, 8.996, 14.164], [3.764, 1.135, 21.769], [9.726, 4.526, 23.383], [9.028, 5.363, 20.509], [6.286, 1.526, 17.787], [4.181, 4.603, 19.467], [6.142, 5.173, 20.364], [2.59, 1.601, 20.045], [5.766, 7.097, 20.856], [-0.039, 2.946, 22.43], [5.059, 6.367, 24.634], [8.895, 7.967, 21.954], [5.278, 2.79, 22.712], [9.197, 9.724, 18.627], [3.372, 9.958, 24.592], [6.568, 10.795, 21.048], [10.134, 6.445, 22.76], [7.398, 8.145, 23.418], [2.408, 5.875, 19.057], [1.14, 4.249, 21.132], [4.834, 3.616, 16.165], [6.444, 5.368, 25.608], [8.465, 10.616, 21.242], [0.164, 8.068, 23.888], [5.292, 10.409, 24.574], [4.096, 9.469, 18.211], [6.303, 8.911, 21.781], [7.206, 3.233, 23.674], [6.012, 6.636, 22.831], [2.195, 8.31, 18.326], [3.008, 8.429, 22.123], [1.784, 3.03, 23.509], [0.994, 1.063, 18.756], [2.536, 1.102, 23.337], [5.857, 8.437, 24.744], [1.081, 1.449, 21.399], [9.484, 8.09, 19.94], [6.465, 2.403, 21.049], [6.177, 0.822, 22.957], [4.418, 4.654, 23.611], [0.15, 9.582, 20.776], [3.305, 7.098, 25.136], [2.706, 4.682, 22.505], [5.728, 3.278, 18.676], [9.819, 0.929, 19.866], [8.34, 9.824, 24.035], [9.684, 1.358, 23.479], [8.337, 7.946, 16.657], [8.696, 2.954, 25.714], [7.335, 10.491, 16.853], [1.632, 6.193, 23.102], [4.252, 1.844, 24.16], [0.304, 5.218, 19.462], [0.04, 2.472, 13.578], [7.974, 1.483, 24.595], [3.773, 6.068, 21.102], [9.989, 9.839, 22.794], [8.098, 4.61, 24.809], [3.004, 3.099, 18.493], [3.832, 3.468, 21.131], [6.008, 10.393, 19.112], [2.255, 8.226, 23.892], [1.25, 10.157, 23.64], [3.275, 2.491, 16.469], [2.55, 7.672, 20.368], [0.608, 6.966, 20.868], [0.732, 7.67, 15.995], [1.035, 5.146, 17.12], [9.048, 3.069, 17.046], [1.662, 7.201, 13.027], [8.074, 1.903, 18.808], [7.412, 7.922, 19.417], [9.323, 10.459, 12.077], [2.276, 3.335, 14.924], [5.183, 5.689, 17.893], [9.376, 6.43, 15.181], [0.568, 9.968, 16.923], [4.269, 1.138, 14.88], [6.218, 4.652, 16.898], [6.065, 4.898, 12.569], [9.794, 1.582, 16.641], [6.943, 5.593, 15.638], [8.587, 9.796, 13.682], [10.021, 3.564, 18.528], [7.782, 4.632, 18.001], [1.719, 0.998, 15.337], [3.116, 10.267, 19.696], [4.481, 7.996, 19.62], [3.251, 6.494, 16.246], [3.128, 9.453, 16.314], [4.334, 0.965, 17.467], [1.84, 6.706, 17.143], [3.58, 10.031, 14.669], [7.337, 8.908, 17.707]]}, "run_times": ["melt and quench of 2 cells with the learned potential PET-MAD, 64 runs (173 atoms): 2,351 to 5,609 s each on 4 vCPUs (AMD EPYC, Intel Xeon).", "r²SCAN relaxation, 127 runs (173 atoms): 161 to 933 s each on 16 vCPUs (AMD EPYC, Intel Xeon).", "HSE06 single point, 4 runs (173 atoms): 524 to 1,061 s each on 16 vCPUs (AMD EPYC, Intel Xeon)."]}